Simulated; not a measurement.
{"series": "Core levels after adsorption of ethyl compounds, EtX, on Ru(0001), with a quarter layer of O in hcp hollows (2×2)", "what_changes": "the head group X", "about": "These values are gathered from the members' own records, and the series may have further members that aren't given here. A pair of members is compared in the methods that have both. The methods disagree on it if two put it in opposite orders, each by more than any stated margin, and it's otherwise too close to tell if one is within that margin. Signs are counted likewise. A percentage is null where the mean size is within the margin. Agreement between methods doesn't show that they're right.", "quantities": [{"quantity": "C 1s binding energy from the Fermi level, in eV", "methods_and_checks": ["Plane-wave PAW DFT in VASP 6.6.1, as the difference of total energies with and without a core hole, corrected on a surface for the hole's periodic images. Each functional takes the same structure, which r²SCAN+rVV10 in our DFT code relaxed, mostly from a learned potential's proposal. Each element's binding energies are tied to one measured line, so the functionals' agreement on their size shows little, and it's their changes between members that test them. The runs have a frozen core, and on our test molecules r²SCAN's 2p shifts of Al, Si, P and S were on average 6 to 7% larger than all-electron PySCF's, by up to 0.6 eV, and some metals' were off by as large a share or more. A small shift whose initial- and final-state parts nearly cancel can be off by a larger one. A member with unlike atoms of an element gives the sort that its note names. Unless the quantity names an element, that atom can be of another element from one member to the next, as the one that binds comes first. Outside metals each face has its own zero, its vacuum level, so a change of binding energy between faces includes that of their potentials, and spectra wouldn't show it as it stands. Members can differ in their site and coverage, and their own records have the known errors."], "members": [{"member": "C2H6", "note": "1s of C in C2H6, bonded to 3 H and C; the mean of 1 at 284.37 and 1 at 284.10 in r²SCAN", "r²SCAN": 284.24, "RPBE": 284.28, "PBEsol": 284.16}, {"member": "EtOH", "note": "1s of C in EtOH, bonded to 2 H, O and C", "r²SCAN": 286.43, "RPBE": 286.4, "PBEsol": 286.32}, {"member": "EtSH", "note": "1s of C in EtSH, bonded to 2 H, C and S; its sort is unchecked against measurements", "r²SCAN": 284.9, "RPBE": 284.91, "PBEsol": 284.88}, {"member": "EtCOOH", "note": "1s of C in EtCOOH, bonded to 2 O and C; its sort is unchecked against measurements", "r²SCAN": 287.59, "RPBE": 287.36, "PBEsol": 287.48}, {"member": "EtI", "note": "1s of C in EtI, bonded to 2 H, C and I; its sort is unchecked against measurements", "r²SCAN": 284.49, "RPBE": 284.46, "PBEsol": 284.5}], "agreement": {"margin": 0.1, "all methods": {"on_each_member's_sign": {"agree": 5, "disagree": 0}, "on_each_pair's_order": {"agree": 10, "disagree": 0}}, "RPBE against r²SCAN": {"on_each_member's_sign": {"agree": 5, "disagree": 0}, "on_each_pair's_order": {"agree": 10, "disagree": 0}, "mean_difference": -0.048, "mean_absolute_difference_as_percent_of_the_mean_size": 0.0, "mean_absolute_difference_in_changes_between_members_as_percent_of_their_mean_size": 6.7}, "PBEsol against r²SCAN": {"on_each_member's_sign": {"agree": 5, "disagree": 0}, "on_each_pair's_order": {"agree": 10, "disagree": 0}, "mean_difference": -0.062, "mean_absolute_difference_as_percent_of_the_mean_size": 0.0, "mean_absolute_difference_in_changes_between_members_as_percent_of_their_mean_size": 3.8}}}, {"quantity": "shift of the named atom's line from the free molecule's, in eV", "methods_and_checks": ["Plane-wave PAW DFT in VASP 6.6.1, as the difference of total energies with and without a core hole, corrected on a surface for the hole's periodic images. Each functional takes the same structure, which r²SCAN+rVV10 in our DFT code relaxed, mostly from a learned potential's proposal. Each element's binding energies are tied to one measured line, so the functionals' agreement on their size shows little, and it's their changes between members that test them. The runs have a frozen core, and on our test molecules r²SCAN's 2p shifts of Al, Si, P and S were on average 6 to 7% larger than all-electron PySCF's, by up to 0.6 eV, and some metals' were off by as large a share or more. A small shift whose initial- and final-state parts nearly cancel can be off by a larger one. A member with unlike atoms of an element gives the sort that its note names. Unless the quantity names an element, that atom can be of another element from one member to the next, as the one that binds comes first. Outside metals each face has its own zero, its vacuum level, so a change of binding energy between faces includes that of their potentials, and spectra wouldn't show it as it stands. Members can differ in their site and coverage, and their own records have the known errors."], "members": [{"member": "C2H6", "note": "1s of C in C2H6, bonded to 3 H and C; the mean of 1 at -1.14 and 1 at -1.41 in r²SCAN; counted from free C2H6's C bonded to 3 H and C", "r²SCAN": -1.28, "RPBE": -1.4, "PBEsol": -1.3}, {"member": "EtOH", "note": "1s of O in EtOH, bonded to H and C, and to Ru of the surface; counted from free EtOH's O bonded to H and C", "r²SCAN": -0.48, "RPBE": -0.64, "PBEsol": -0.46}, {"member": "EtSH", "note": "2p3/2 of S in EtSH, bonded to H and C, and to Ru of the surface; counted from free EtSH's S bonded to H and C; its sort is unchecked against measurements", "r²SCAN": -0.69, "RPBE": -0.84, "PBEsol": -0.64}, {"member": "EtCOOH", "note": "1s of O in EtCOOH, bonded to C, and to Ru of the surface; counted from free EtCOOH's O bonded to C; its sort is unchecked against measurements", "r²SCAN": -0.71, "RPBE": -0.9, "PBEsol": -0.67}, {"member": "EtI", "note": "3d5/2 of I in EtI, bonded to C, and to Ru of the surface; counted from free EtI's I bonded to C; its sort is unchecked against measurements", "r²SCAN": -0.85, "RPBE": -1.04, "PBEsol": -0.85}], "agreement": {"margin": 0.1, "all methods": {"on_each_member's_sign": {"agree": 5, "disagree": 0}, "on_each_pair's_order": {"agree": 9, "disagree": 0, "too_close_to_tell": 1}}, "RPBE against r²SCAN": {"on_each_member's_sign": {"agree": 5, "disagree": 0}, "on_each_pair's_order": {"agree": 9, "disagree": 0, "too_close_to_tell": 1}, "mean_difference": -0.162, "mean_absolute_difference_as_percent_of_the_mean_size": 20.2, "mean_absolute_difference_in_changes_between_members_as_percent_of_their_mean_size": 10.2}, "PBEsol against r²SCAN": {"on_each_member's_sign": {"agree": 5, "disagree": 0}, "on_each_pair's_order": {"agree": 9, "disagree": 0, "too_close_to_tell": 1}, "mean_difference": 0.018, "mean_absolute_difference_as_percent_of_the_mean_size": 3.2, "mean_absolute_difference_in_changes_between_members_as_percent_of_their_mean_size": 10.2}}}, {"quantity": "shift from the substrate's own line, of a surface atom that the species has changed, in eV", "methods_and_checks": ["Plane-wave PAW DFT in VASP 6.6.1, as the difference of total energies with and without a core hole, corrected on a surface for the hole's periodic images. Each functional takes the same structure, which r²SCAN+rVV10 in our DFT code relaxed, mostly from a learned potential's proposal. Each element's binding energies are tied to one measured line, so the functionals' agreement on their size shows little, and it's their changes between members that test them. The runs have a frozen core, and on our test molecules r²SCAN's 2p shifts of Al, Si, P and S were on average 6 to 7% larger than all-electron PySCF's, by up to 0.6 eV, and some metals' were off by as large a share or more. A small shift whose initial- and final-state parts nearly cancel can be off by a larger one. A member with unlike atoms of an element gives the sort that its note names. Unless the quantity names an element, that atom can be of another element from one member to the next, as the one that binds comes first. Outside metals each face has its own zero, its vacuum level, so a change of binding energy between faces includes that of their potentials, and spectra wouldn't show it as it stands. Members can differ in their site and coverage, and their own records have the known errors."], "members": [{"member": "C2H6", "note": "3d5/2 of surface Ru bonded to H and 9 Ru", "r²SCAN": -0.43, "RPBE": -0.41, "PBEsol": -0.38}, {"member": "EtOH", "note": "3d5/2 of surface Ru bonded to 9 Ru, and to O of the species", "r²SCAN": -0.29, "RPBE": -0.27, "PBEsol": -0.24}, {"member": "EtSH", "note": "3d5/2 of surface Ru bonded to 9 Ru, and to S of the species; its sort is unchecked against measurements", "r²SCAN": -0.35, "RPBE": -0.32, "PBEsol": -0.3}, {"member": "EtCOOH", "note": "3d5/2 of surface Ru bonded to 9 Ru, and to O of the species; its sort is unchecked against measurements", "r²SCAN": -0.24, "RPBE": -0.22, "PBEsol": -0.19}, {"member": "EtI", "note": "3d5/2 of surface Ru bonded to 9 Ru, and to I of the species; its sort is unchecked against measurements", "r²SCAN": -0.41, "RPBE": -0.37, "PBEsol": -0.35}], "agreement": {"margin": 0.1, "all methods": {"on_each_member's_sign": {"agree": 5, "disagree": 0}, "on_each_pair's_order": {"agree": 3, "disagree": 0, "too_close_to_tell": 7}}, "RPBE against r²SCAN": {"on_each_member's_sign": {"agree": 5, "disagree": 0}, "on_each_pair's_order": {"agree": 3, "disagree": 0, "too_close_to_tell": 7}, "mean_difference": 0.026, "mean_absolute_difference_as_percent_of_the_mean_size": 7.6, "mean_absolute_difference_in_changes_between_members_as_percent_of_their_mean_size": null}, "PBEsol against r²SCAN": {"on_each_member's_sign": {"agree": 5, "disagree": 0}, "on_each_pair's_order": {"agree": 5, "disagree": 0, "too_close_to_tell": 5}, "mean_difference": 0.052, "mean_absolute_difference_as_percent_of_the_mean_size": 15.1, "mean_absolute_difference_in_changes_between_members_as_percent_of_their_mean_size": null}}}, {"quantity": "O 1s binding energy from the Fermi level, in eV", "methods_and_checks": ["Plane-wave PAW DFT in VASP 6.6.1, as the difference of total energies with and without a core hole, corrected on a surface for the hole's periodic images. Each functional takes the same structure, which r²SCAN+rVV10 in our DFT code relaxed, mostly from a learned potential's proposal. Each element's binding energies are tied to one measured line, so the functionals' agreement on their size shows little, and it's their changes between members that test them. The runs have a frozen core, and on our test molecules r²SCAN's 2p shifts of Al, Si, P and S were on average 6 to 7% larger than all-electron PySCF's, by up to 0.6 eV, and some metals' were off by as large a share or more. A small shift whose initial- and final-state parts nearly cancel can be off by a larger one. A member with unlike atoms of an element gives the sort that its note names. Unless the quantity names an element, that atom can be of another element from one member to the next, as the one that binds comes first. Outside metals each face has its own zero, its vacuum level, so a change of binding energy between faces includes that of their potentials, and spectra wouldn't show it as it stands. Members can differ in their site and coverage, and their own records have the known errors."], "members": [{"member": "EtOH", "note": "1s of O in EtOH, bonded to H and C, and to Ru of the surface", "r²SCAN": 533.07, "RPBE": 533.07, "PBEsol": 533.07}, {"member": "EtCOOH", "note": "1s of O in EtCOOH, bonded to C, and to Ru of the surface; its sort is unchecked against measurements", "r²SCAN": 532.14, "RPBE": 532.03, "PBEsol": 532.15}], "agreement": {"margin": 0.1, "all methods": {"on_each_member's_sign": {"agree": 2, "disagree": 0}, "on_each_pair's_order": {"agree": 1, "disagree": 0}}, "RPBE against r²SCAN": {"on_each_member's_sign": {"agree": 2, "disagree": 0}, "on_each_pair's_order": {"agree": 1, "disagree": 0}, "mean_difference": -0.055, "mean_absolute_difference_as_percent_of_the_mean_size": 0.0, "mean_absolute_difference_in_changes_between_members_as_percent_of_their_mean_size": 11.8}, "PBEsol against r²SCAN": {"on_each_member's_sign": {"agree": 2, "disagree": 0}, "on_each_pair's_order": {"agree": 1, "disagree": 0}, "mean_difference": 0.005, "mean_absolute_difference_as_percent_of_the_mean_size": 0.0, "mean_absolute_difference_in_changes_between_members_as_percent_of_their_mean_size": 1.1}}}]}